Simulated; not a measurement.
{"material": "TiPt₃ on β-Ga₂O₃(100)", "family": "contacts to zinc oxide and gallium oxide", "design": {"semiconductor": "beta-Ga2O3", "face": "(100)", "contact": "TiPt3"}, "name": "TiPt₃ on β-Ga₂O₃(100)", "semiconductor": "beta-Ga2O3", "semiconductor_face": "(100)", "contact": "TiPt3", "contact_structure": "relaxed from COD 1539263", "contact_space_group": "Pm-3m", "spin": "none, so any magnetic order is left out", "terminating_element": null, "segregated_element": null, "method": "Periodic cells of alternating semiconductor and contact, each with two interfaces and its own orientation of the contact, which takes the strain. The learned potential PET-MAD chose each cell's endings and arrangement. The DFT code then relaxed all but the semiconductor's middle in r²SCAN (PAW, 480 eV). A barrier joins r²SCAN's Fermi level to the bulk's HSE06 band edges through the electrostatic potential in that middle. It and the interface energy are means of the cell's two interfaces. The interface energy is against the bulk semiconductor and the strained contact, whose strain energy is the learned potential's, at the chemical potentials given, and against the pure element for any added atoms. A relaxation has settled once its forces are under 0.12 eV/Å and the next step promises under 0.03 eV, or once they are under 0.35 eV/Å and two steps have gained under 0.03 eV.", "check_against_measurements": {"summary": "This method failed its comparison with measurements on such contacts. Against published electron barriers of 28 contacts on ZnO and β-Ga₂O₃, it was 0.57 eV off (root mean square), and 0.28 eV too low on average. The difference between two contacts was 0.75 eV off, which is worse than the 0.25 eV of predicting none, as it makes barriers vary with the metal far more than measured ones do. Compounds and interface energies are unchecked. That comparison came before the search was made to favour stoichiometric faces, and a rerun of most of its cases was still worse than predicting none. The calculated gaps of ZnO and β-Ga₂O₃ are only 2.50 and 4.19 eV, against a measured 3.35 (as quoted in Allen's thesis, University of Canterbury, 2008) and 4.88 (as quoted by Mock et al., Physical Review B 96, 245205, 2017), so hole barriers are probably too low. So these values are this method's, and aren't known to be a real contact's.", "properties": {}}, "notes": ["every interface is clean and at 0 K; the search lets the outer 3 to 4 Å of each crystal mix, which for a reactive metal can take up most or all of the contact, as that may be only 11 Å thick", "the search is short and can miss the lowest arrangement, and the barriers have no image lowering or band bending", "the k-mesh is shifted to leave out the zone's centre, so states at a band's very edge aren't sampled; a negative barrier means that the Fermi level lies in the band, and its size is rough"], "caution": "Some of these results are doubtful; see the notes after them.", "electron_barrier_eV": 0.65, "hole_barrier_eV": 3.53, "hse06_band_gap_eV": 4.19, "interface_energy_J_per_m2": -0.57, "values_are": "means over the cells", "cells_without_a_result": 0, "barrier_standard_error_eV": 0.3, "barrier_standard_error_is": "from the difference between a cell's two interfaces", "chemical_potentials_against_the_elements_eV": {"Ga": -2.61, "O": -1.74, "Ti": -1.84, "Pt": -0.61}, "cells": [{"contact_face": "(110)", "contact_strains_percent": [4.7, 3.3], "area_angstrom2": 70.6, "formula": "Ga69O111Pt47Ti21", "electron_barrier_eV": 0.53, "hole_barrier_eV": 3.65, "interface_energy_J_per_m2": -0.54, "rough_electron_barriers_at_the_semiconductors_upper_and_lower_faces_from_the_field_in_its_middle_eV": [1.18, -0.11], "k_mesh": [6, 2, 1], "largest_force_eV_per_angstrom": 0.09, "relaxation_settled": true, "thickest_mixed_layer_angstrom": 1.8, "contact_atoms": 68, "contact_atoms_over_3.6_angstrom_from_the_semiconductors": 39, "structure_from_the_learned_potential": {"lattice_angstrom": [[0.0, 5.808, 0.0], [-12.153, 0.0, 0.0], [-0.785, -1.334, 43.051]], "species": ["Pt", "Ti", "Ti", "Pt", "Pt", "Ti", "Pt", "Pt", "Pt", "Pt", "Pt", "Pt", "Pt", "Pt", "Ti", "Pt", "Ga", "Ga", "Ga", "Ti", "Ti", "O", "O", "Ti", "Ti", "O", "O", "O", "O", "O", "O", "O", "O", "O", "O", "O", "O", "O", "Ga", "Ga", "Ga", "Ga", "Ga", "Ga", "Ga", "Ga", "O", "O", "O", "O", "O", "O", "O", "O", "Ga", "Ga", "Ga", "Ga", "Ga", "Ga", "Ga", "Ga", "O", "O", "O", "O", "O", "O", "O", "O", "O", "O", "O", "O", "O", "O", "O", "O", "Ga", "Ga", "Ga", "Ga", "Ga", "Ga", "Ga", "Ga", "O", "O", "O", "O", "O", "O", "O", "O", "Ga", "Ga", "Ga", "Ga", "Ga", "Ga", "Ga", "Ga", "O", "O", "O", "O", "O", "O", "O", "O", "O", "O", "O", "O", "O", "O", "O", "O", "Ga", "Ga", "Ga", "Ga", "Ga", "Ga", "Ga", "Ga", "O", "O", "O", "O", "O", "O", "O", "O", "Ga", "Ga", "Ga", "Ga", "Ga", "Ga", "Ga", "Ga", "O", "O", "O", "O", "O", "O", "O", "O", "O", "O", "O", "O", "O", "O", "O", "O", "Ga", "Ga", "Ga", "Ga", "Ga", "Ga", "Ga", "Ga", "O", "O", "O", "O", "O", "O", "O", "O", "Ga", "Ga", "Ga", "Ga", "Ga", "O", "O", "Ga", "O", "O", "Ga", "O", "Ga", "O", "O", "O", "O", "O", "O", "O", "Ti", "O", "O", "Ti", "O", "Ti", "O", "Ti", "Ga", "Ga", "Pt", "Pt", "Pt", "Pt", "Pt", "Pt", "Pt", "Pt", "Ti", "Ti", "Pt", "Pt", "Ti", "Pt", "Pt", "Pt", "Pt", "Pt", "Pt", "Pt", "Pt", "Pt", "Pt", "Ti", "Ti", "Ti", "Pt", "Pt", "Pt", "Pt", "Pt", "Pt", "Pt", "Pt", "Pt", "Ti", "Ti", "Ti", "Pt", "Pt", "Pt", "Pt", "Pt", "Pt"], "cartesian_positions_angstrom": [[-6.071, 5.764, -17.716], [-1.868, 3.032, -17.718], [-10.268, 3.027, -17.714], [-10.112, -0.004, -17.702], [-2.033, -0.007, -17.696], [-6.078, 2.956, -17.483], [-12.148, 1.479, -16.461], [-4.106, 1.412, -16.322], [-8.041, 1.411, -16.325], [-12.148, 4.404, -16.353], [-4.237, 4.378, -16.112], [-7.912, 4.378, -16.112], [-2.059, 2.948, -15.238], [-10.086, 2.948, -15.232], [-6.072, 0.17, -15.105], [-6.077, 2.729, -14.578], [-12.147, 1.759, -14.085], [-3.719, 1.586, -13.887], [-8.428, 1.582, -13.885], [-7.707, 4.372, -13.217], [-4.442, 4.371, -13.211], [-6.074, 5.389, -13.197], [-12.15, 5.765, -13.245], [-1.488, 4.517, -13.128], [-10.66, 4.515, -13.127], [-3.042, 5.717, -13.133], [-9.108, 5.718, -13.127], [-12.152, 3.142, -12.762], [-3.023, 3.046, -12.753], [-9.123, 3.047, -12.752], [-4.645, 4.216, -11.122], [-7.503, 4.216, -11.121], [-10.618, 4.303, -11.067], [-1.533, 4.304, -11.067], [-7.565, 1.602, -10.992], [-4.588, 1.603, -10.993], [-1.509, 1.622, -10.913], [-10.644, 1.622, -10.913], [-3.029, 2.785, -10.814], [-9.124, 2.784, -10.814], [-0.0, 2.822, -10.815], [-6.077, 2.81, -10.749], [-7.573, -0.015, -10.064], [-4.577, -0.014, -10.064], [-10.629, 0.027, -9.996], [-1.521, 0.027, -9.995], [-9.079, 0.012, -9.028], [-3.071, 0.011, -9.028], [-6.075, 0.007, -9.019], [0.002, 0.025, -8.989], [-3.053, 2.937, -8.923], [-9.1, 2.936, -8.922], [-12.153, 2.958, -8.915], [-6.076, 2.922, -8.878], [-1.522, 2.934, -7.858], [-10.63, 2.934, -7.858], [-4.549, 2.931, -7.825], [-7.603, 2.931, -7.825], [-9.109, 5.749, -7.04], [-3.044, 5.749, -7.04], [-6.076, 5.744, -7.037], [-12.153, 5.743, -7.034], [-10.624, 4.543, -7.005], [-1.528, 4.544, -7.006], [-4.558, 4.541, -6.982], [-7.594, 4.541, -6.983], [-10.625, 1.342, -6.919], [-1.526, 1.342, -6.919], [-4.556, 1.334, -6.906], [-7.595, 1.334, -6.906], [-3.034, 0.155, -5.071], [0.0, 0.154, -5.077], [-9.119, 0.155, -5.071], [-6.076, 0.155, -5.07], [-3.038, 2.77, -4.931], [0.0, 2.77, -4.931], [-9.115, 2.77, -4.931], [-6.076, 2.77, -4.931], [-1.519, 1.561, -4.864], [-10.634, 1.561, -4.864], [-7.596, 1.561, -4.864], [-4.557, 1.561, -4.864], [-3.038, 4.38, -4.054], [0.0, 4.38, -4.054], [-9.115, 4.38, -4.054], [-6.076, 4.38, -4.054], [-1.519, 4.423, -3.02], [-10.634, 4.423, -3.02], [-7.596, 4.423, -3.02], [-4.557, 4.423, -3.02], [-1.519, 1.426, -2.931], [-10.634, 1.426, -2.931], [-7.596, 1.426, -2.931], [-4.557, 1.426, -2.931], [0.0, 1.469, -1.897], [-9.115, 1.469, -1.897], [-6.076, 1.469, -1.897], [-3.038, 1.469, -1.897], [-1.519, 4.288, -1.087], [-10.634, 4.288, -1.087], [-7.596, 4.288, -1.087], [-4.557, 4.288, -1.087], [0.0, 3.079, -1.02], [-9.115, 3.079, -1.02], [-6.076, 3.079, -1.02], [-3.038, 3.079, -1.02], [0.0, 5.69, -0.913], [-9.115, 5.69, -0.913], [-6.076, 5.69, -0.913], [-3.038, 5.69, -0.913], [-1.519, 4.504, 0.913], [-10.634, 4.504, 0.913], [-7.596, 4.504, 0.913], [-4.557, 4.504, 0.913], [-1.519, 1.308, 1.02], [-10.634, 1.308, 1.02], [-7.596, 1.308, 1.02], [-4.557, 1.308, 1.02], [0.0, 0.099, 1.087], [-9.115, 0.099, 1.087], [-6.076, 0.099, 1.087], [-3.038, 0.099, 1.087], [-1.519, 2.918, 1.897], [-10.634, 2.918, 1.897], [-7.596, 2.918, 1.897], [-4.557, 2.918, 1.897], [0.0, 2.961, 2.931], [-9.115, 2.961, 2.931], [-6.076, 2.961, 2.931], [-3.038, 2.961, 2.931], [0.0, 5.772, 3.02], [-9.115, 5.772, 3.02], [-6.076, 5.772, 3.02], [-3.038, 5.772, 3.02], [-10.634, 0.006, 4.054], [-7.596, 0.006, 4.054], [-4.557, 0.006, 4.054], [-1.519, 0.006, 4.054], [0.0, 2.826, 4.864], [-9.115, 2.826, 4.864], [-6.076, 2.826, 4.864], [-3.038, 2.826, 4.864], [-10.634, 1.616, 4.931], [-7.596, 1.616, 4.931], [-4.557, 1.616, 4.931], [-1.519, 1.616, 4.931], [-10.631, 4.238, 5.063], [-7.609, 4.235, 5.057], [-4.56, 4.233, 5.058], [-1.507, 4.234, 5.058], [-3.027, 3.041, 6.872], [-6.096, 3.048, 6.881], [-12.139, 3.045, 6.89], [-9.118, 3.046, 6.898], [-3.024, 5.637, 6.987], [-6.092, 5.647, 6.981], [-12.143, 5.665, 7.025], [-9.126, 5.677, 7.026], [-4.562, 4.449, 7.028], [-7.615, 4.455, 7.032], [-1.505, 4.442, 7.033], [-10.63, 4.455, 7.038], [-3.004, 1.45, 7.824], [-6.114, 1.457, 7.831], [-12.125, 1.473, 7.89], [-9.13, 1.48, 7.912], [-4.557, 1.457, 8.815], [-1.505, 1.512, 8.913], [-7.6, 1.475, 8.941], [-10.636, 1.549, 8.987], [-4.565, 4.287, 8.972], [-1.512, 4.286, 8.986], [-7.614, 4.337, 8.999], [-10.622, 4.337, 9.0], [-6.086, 4.226, 9.979], [-3.042, 4.348, 9.985], [-12.147, 4.369, 9.993], [-9.118, 4.468, 10.021], [-4.556, 1.417, 10.698], [-3.058, 0.168, 10.794], [-6.061, 2.619, 10.855], [-1.517, 1.281, 10.839], [-12.146, 0.152, 10.912], [-9.104, 0.261, 10.941], [-7.598, 1.465, 10.91], [-3.042, 2.741, 10.973], [-10.654, 1.393, 10.96], [-6.034, 0.037, 10.999], [-0.002, 2.842, 11.091], [-9.137, 2.924, 11.122], [-4.398, 4.172, 12.645], [-7.49, 4.539, 12.735], [-4.479, 1.292, 12.83], [-1.581, 1.622, 12.835], [-5.492, 5.451, 12.881], [-7.723, 1.777, 12.956], [-10.842, 1.562, 12.968], [-3.113, 2.625, 12.98], [-1.605, 4.096, 13.086], [-8.785, 3.368, 13.051], [-10.67, 4.232, 13.176], [-0.07, 3.069, 13.082], [-10.86, 0.095, 14.149], [-7.151, 1.508, 14.741], [-2.784, 4.571, 14.779], [-6.937, 4.706, 14.871], [-0.717, 3.1, 15.878], [-0.578, 0.164, 15.831], [-4.845, 3.068, 15.923], [-8.836, 3.094, 15.929], [-4.789, 0.111, 15.96], [-9.138, 0.115, 15.949], [-11.016, 4.456, 17.032], [-2.815, 4.446, 17.22], [-2.794, 1.565, 17.234], [-10.916, 1.716, 17.237], [-6.776, 4.452, 17.29], [-6.817, 1.586, 17.326], [-4.82, 0.175, 18.692], [-8.848, 0.197, 18.663], [-0.79, 0.158, 18.575], [-4.803, 3.021, 18.668], [-8.872, 3.032, 18.676], [-0.804, 3.032, 18.624], [-6.856, 4.494, 20.029], [-10.897, 4.531, 19.903], [-2.803, 4.507, 19.996], [-6.91, 1.58, 19.957], [-10.924, 1.603, 19.892], [-2.737, 1.584, 19.87], [-4.837, 3.051, 21.37], [-8.885, 3.07, 21.379], [-0.758, 3.063, 21.295], [-4.838, 0.136, 21.369], [-8.882, 0.14, 21.356], [-0.764, 0.164, 21.265], [-6.86, 1.604, 22.75], [-10.901, 1.6, 22.649], [-2.803, 1.601, 22.646], [-6.84, 4.521, 22.665], [-10.838, 4.497, 22.721], [-2.896, 4.496, 22.73], [-4.827, 0.126, 24.048], [-8.888, 0.118, 24.043], [-0.782, 0.116, 23.934], [-4.814, 2.989, 24.108], [-8.9, 2.988, 24.114], [-0.779, 3.093, 23.962]]}, "structure_relaxed_in_r2scan": {"lattice_angstrom": [[0.0, 5.808, 0.0], [-12.153, 0.0, 0.0], [-0.784, -1.352, 42.914]], "species": ["Pt", "Ti", "Ti", "Pt", "Pt", "Ti", "Pt", "Pt", "Pt", "Pt", "Pt", "Pt", "Pt", "Pt", "Ti", "Pt", "Ga", "Ga", "Ga", "Ti", "Ti", "O", "O", "Ti", "Ti", "O", "O", "O", "O", "O", "O", "O", "O", "O", "O", "O", "O", "O", "Ga", "Ga", "Ga", "Ga", "Ga", "Ga", "Ga", "Ga", "O", "O", "O", "O", "O", "O", "O", "O", "Ga", "Ga", "Ga", "Ga", "Ga", "Ga", "Ga", "Ga", "O", "O", "O", "O", "O", "O", "O", "O", "O", "O", "O", "O", "O", "O", "O", "O", "Ga", "Ga", "Ga", "Ga", "Ga", "Ga", "Ga", "Ga", "O", "O", "O", "O", "O", "O", "O", "O", "Ga", "Ga", "Ga", "Ga", "Ga", "Ga", "Ga", "Ga", "O", "O", "O", "O", "O", "O", "O", "O", "O", "O", "O", "O", "O", "O", "O", "O", "Ga", "Ga", "Ga", "Ga", "Ga", "Ga", "Ga", "Ga", "O", "O", "O", "O", "O", "O", "O", "O", "Ga", "Ga", "Ga", "Ga", "Ga", "Ga", "Ga", "Ga", "O", "O", "O", "O", "O", "O", "O", "O", "O", "O", "O", "O", "O", "O", "O", "O", "Ga", "Ga", "Ga", "Ga", "Ga", "Ga", "Ga", "Ga", "O", "O", "O", "O", "O", "O", "O", "O", "Ga", "Ga", "Ga", "Ga", "Ga", "O", "O", "Ga", "O", "O", "Ga", "O", "Ga", "O", "O", "O", "O", "O", "O", "O", "Ti", "O", "O", "Ti", "O", "Ti", "O", "Ti", "Ga", "Ga", "Pt", "Pt", "Pt", "Pt", "Pt", "Pt", "Pt", "Pt", "Ti", "Ti", "Pt", "Pt", "Ti", "Pt", "Pt", "Pt", "Pt", "Pt", "Pt", "Pt", "Pt", "Pt", "Pt", "Ti", "Ti", "Ti", "Pt", "Pt", "Pt", "Pt", "Pt", "Pt", "Pt", "Pt", "Pt", "Ti", "Ti", "Ti", "Pt", "Pt", "Pt", "Pt", "Pt", "Pt"], "cartesian_positions_angstrom": [[-6.074, 5.795, -17.646], [-1.838, 3.046, -17.658], [-10.299, 3.048, -17.658], [-10.118, 0.053, -17.634], [-2.03, 0.055, -17.621], [-6.081, 2.981, -17.462], [-12.149, 1.513, -16.394], [-4.135, 1.482, -16.291], [-8.019, 1.479, -16.294], [-12.15, 4.456, -16.282], [-4.248, 4.414, -16.081], [-7.902, 4.414, -16.081], [-2.079, 3.02, -15.168], [-10.071, 3.021, -15.167], [-6.075, 0.173, -15.025], [-6.076, 2.772, -14.551], [-12.152, 1.776, -14.048], [-3.733, 1.593, -13.879], [-8.415, 1.594, -13.879], [-7.686, 4.426, -13.221], [-4.467, 4.424, -13.22], [-6.076, 5.411, -13.074], [-12.153, 5.752, -13.177], [-1.519, 4.545, -13.14], [-10.633, 4.548, -13.139], [-3.002, 5.755, -13.068], [-9.15, 5.757, -13.066], [-12.152, 3.146, -12.73], [-3.032, 3.066, -12.726], [-9.121, 3.068, -12.727], [-4.634, 4.214, -11.054], [-7.518, 4.214, -11.055], [-10.614, 4.302, -11.024], [-1.538, 4.301, -11.025], [-7.565, 1.61, -10.932], [-4.588, 1.609, -10.932], [-1.512, 1.647, -10.857], [-10.64, 1.647, -10.857], [-3.037, 2.816, -10.81], [-9.116, 2.817, -10.811], [0.0, 2.852, -10.815], [-6.076, 2.824, -10.739], [-7.575, -0.011, -10.04], [-4.577, -0.011, -10.04], [-10.63, 0.036, -9.991], [-1.522, 0.035, -9.991], [-9.085, 0.009, -8.99], [-3.066, 0.008, -8.99], [-6.076, 0.003, -8.978], [0.0, 0.024, -8.961], [-3.051, 2.944, -8.886], [-9.1, 2.944, -8.886], [-12.152, 2.972, -8.885], [-6.076, 2.922, -8.844], [-1.52, 2.938, -7.854], [-10.631, 2.938, -7.854], [-4.549, 2.934, -7.818], [-7.602, 2.934, -7.818], [-9.11, 5.745, -7.038], [-3.041, 5.745, -7.038], [-6.076, 5.739, -7.034], [-12.152, 5.741, -7.033], [-10.625, 4.539, -6.959], [-1.526, 4.539, -6.96], [-4.557, 4.536, -6.938], [-7.594, 4.536, -6.938], [-10.626, 1.346, -6.884], [-1.525, 1.346, -6.884], [-4.556, 1.336, -6.87], [-7.595, 1.336, -6.87], [-3.035, 0.162, -5.044], [-0.0, 0.161, -5.048], [-9.119, 0.162, -5.044], [-6.077, 0.162, -5.044], [-3.038, 2.77, -4.931], [0.0, 2.77, -4.931], [-9.115, 2.77, -4.931], [-6.076, 2.77, -4.931], [-1.519, 1.561, -4.864], [-10.634, 1.561, -4.864], [-7.596, 1.561, -4.864], [-4.557, 1.561, -4.864], [-3.038, 4.38, -4.054], [0.0, 4.38, -4.054], [-9.115, 4.38, -4.054], [-6.076, 4.38, -4.054], [-1.519, 4.423, -3.02], [-10.634, 4.423, -3.02], [-7.596, 4.423, -3.02], [-4.557, 4.423, -3.02], [-1.519, 1.426, -2.931], [-10.634, 1.426, -2.931], [-7.596, 1.426, -2.931], [-4.557, 1.426, -2.931], [0.0, 1.469, -1.897], [-9.115, 1.469, -1.897], [-6.076, 1.469, -1.897], [-3.038, 1.469, -1.897], [-1.519, 4.288, -1.087], [-10.634, 4.288, -1.087], [-7.596, 4.288, -1.087], [-4.557, 4.288, -1.087], [0.0, 3.079, -1.02], [-9.115, 3.079, -1.02], [-6.076, 3.079, -1.02], [-3.038, 3.079, -1.02], [0.0, 5.69, -0.913], [-9.115, 5.69, -0.913], [-6.076, 5.69, -0.913], [-3.038, 5.69, -0.913], [-1.519, 4.504, 0.913], [-10.634, 4.504, 0.913], [-7.596, 4.504, 0.913], [-4.557, 4.504, 0.913], [-1.519, 1.308, 1.02], [-10.634, 1.308, 1.02], [-7.596, 1.308, 1.02], [-4.557, 1.308, 1.02], [0.0, 0.099, 1.087], [-9.115, 0.099, 1.087], [-6.076, 0.099, 1.087], [-3.038, 0.099, 1.087], [-1.519, 2.918, 1.897], [-10.634, 2.918, 1.897], [-7.596, 2.918, 1.897], [-4.557, 2.918, 1.897], [0.0, 2.961, 2.931], [-9.115, 2.961, 2.931], [-6.076, 2.961, 2.931], [-3.038, 2.961, 2.931], [0.0, 5.772, 3.02], [-9.115, 5.772, 3.02], [-6.076, 5.772, 3.02], [-3.038, 5.772, 3.02], [-10.634, 0.006, 4.054], [-7.596, 0.006, 4.054], [-4.557, 0.006, 4.054], [-1.519, 0.006, 4.054], [0.0, 2.826, 4.864], [-9.115, 2.826, 4.864], [-6.076, 2.826, 4.864], [-3.038, 2.826, 4.864], [-10.634, 1.616, 4.931], [-7.596, 1.616, 4.931], [-4.557, 1.616, 4.931], [-1.519, 1.616, 4.931], [-10.63, 4.228, 5.033], [-7.605, 4.227, 5.031], [-4.561, 4.225, 5.03], [-1.51, 4.225, 5.03], [-3.032, 3.04, 6.849], [-6.096, 3.05, 6.857], [-12.137, 3.041, 6.86], [-9.111, 3.045, 6.868], [-3.024, 5.642, 6.95], [-6.09, 5.657, 6.947], [-12.142, 5.664, 6.969], [-9.124, 5.678, 6.98], [-4.56, 4.451, 7.029], [-7.612, 4.458, 7.034], [-1.503, 4.44, 7.038], [-10.63, 4.45, 7.042], [-3.006, 1.446, 7.827], [-6.113, 1.458, 7.835], [-12.123, 1.458, 7.878], [-9.125, 1.472, 7.903], [-4.558, 1.465, 8.802], [-1.502, 1.497, 8.88], [-7.599, 1.481, 8.921], [-10.631, 1.526, 8.947], [-4.562, 4.306, 8.951], [-1.507, 4.292, 8.963], [-7.62, 4.35, 8.975], [-10.631, 4.338, 8.976], [-6.09, 4.254, 9.966], [-3.035, 4.363, 9.977], [-12.15, 4.309, 10.015], [-9.129, 4.469, 10.011], [-4.555, 1.425, 10.704], [-3.03, 0.194, 10.745], [-6.063, 2.641, 10.815], [-1.471, 1.293, 10.835], [-12.131, 0.119, 10.871], [-9.109, 0.27, 10.908], [-7.608, 1.489, 10.923], [-3.054, 2.763, 10.951], [-10.67, 1.396, 10.959], [-6.028, 0.053, 10.97], [-0.016, 2.764, 11.05], [-9.14, 2.929, 11.097], [-4.315, 4.225, 12.73], [-7.443, 4.562, 12.72], [-4.492, 1.309, 12.747], [-1.579, 1.567, 12.818], [-5.499, 5.465, 12.89], [-7.734, 1.803, 12.914], [-10.862, 1.517, 12.94], [-3.072, 2.604, 12.942], [-1.578, 4.039, 13.028], [-8.772, 3.413, 13.056], [-10.676, 4.202, 13.163], [-0.031, 2.977, 13.269], [-10.869, 0.068, 14.164], [-7.184, 1.502, 14.716], [-2.802, 4.591, 14.604], [-6.943, 4.684, 14.856], [-0.718, 3.07, 15.79], [-0.648, 0.164, 15.816], [-4.849, 3.079, 15.907], [-8.876, 3.102, 15.852], [-4.752, 0.111, 15.892], [-9.123, 0.112, 15.907], [-11.002, 4.451, 16.977], [-2.827, 4.478, 17.123], [-2.804, 1.603, 17.194], [-10.915, 1.697, 17.152], [-6.745, 4.459, 17.262], [-6.811, 1.576, 17.281], [-4.823, 0.178, 18.622], [-8.854, 0.211, 18.61], [-0.8, 0.169, 18.535], [-4.792, 3.034, 18.624], [-8.867, 3.046, 18.597], [-0.794, 3.06, 18.547], [-6.861, 4.503, 19.962], [-10.896, 4.536, 19.831], [-2.802, 4.521, 19.925], [-6.896, 1.598, 19.89], [-10.931, 1.613, 19.796], [-2.727, 1.6, 19.805], [-4.849, 3.075, 21.31], [-8.886, 3.086, 21.303], [-0.76, 3.087, 21.228], [-4.852, 0.151, 21.292], [-8.876, 0.143, 21.288], [-0.758, 0.157, 21.206], [-6.86, 1.614, 22.684], [-10.901, 1.606, 22.56], [-2.811, 1.606, 22.561], [-6.845, 4.546, 22.604], [-10.845, 4.508, 22.644], [-2.885, 4.51, 22.661], [-4.821, 0.141, 23.965], [-8.892, 0.138, 23.962], [-0.782, 0.143, 23.868], [-4.795, 3.006, 24.029], [-8.919, 3.004, 24.028], [-0.782, 3.084, 23.898]]}}, {"contact_face": "(111)", "contact_strains_percent": [4.7, -5.1], "area_angstrom2": 52.9, "formula": "Ga46O77Pt36Ti15", "electron_barrier_eV": 0.63, "hole_barrier_eV": 3.56, "interface_energy_J_per_m2": -0.41, "rough_electron_barriers_at_the_semiconductors_upper_and_lower_faces_from_the_field_in_its_middle_eV": [0.02, 1.23], "k_mesh": [6, 4, 1], "largest_force_eV_per_angstrom": 0.097, "relaxation_settled": true, "thickest_mixed_layer_angstrom": 0.8, "contact_atoms": 51, "contact_atoms_over_3.6_angstrom_from_the_semiconductors": 32, "structure_from_the_learned_potential": {"lattice_angstrom": [[0.0, 5.808, 0.0], [-9.115, 0.0, 0.0], [3.959, -1.232, 39.72]], "species": ["Pt", "Pt", "Ti", "Ti", "Pt", "Pt", "Pt", "Pt", "Pt", "Pt", "Pt", "Pt", "Pt", "Pt", "Ti", "O", "O", "Ti", "Ga", "Ti", "O", "O", "O", "O", "O", "O", "O", "O", "O", "Ga", "Ga", "O", "Ga", "Ga", "Ga", "Ga", "O", "O", "O", "O", "O", "O", "Ga", "Ga", "Ga", "Ga", "Ga", "Ga", "O", "O", "O", "O", "O", "O", "O", "O", "O", "O", "O", "O", "Ga", "Ga", "Ga", "Ga", "Ga", "Ga", "O", "O", "O", "O", "O", "O", "Ga", "Ga", "Ga", "Ga", "Ga", "Ga", "O", "O", "O", "O", "O", "O", "O", "O", "O", "O", "O", "O", "Ga", "Ga", "Ga", "Ga", "Ga", "Ga", "O", "O", "O", "O", "O", "O", "Ga", "Ga", "Ga", "Ga", "Ga", "Ga", "O", "O", "O", "O", "O", "O", "O", "O", "O", "O", "O", "O", "Ga", "Ga", "Ga", "Ga", "Ga", "Ga", "O", "O", "O", "O", "O", "O", "Ga", "Ga", "O", "Ti", "O", "O", "O", "Ti", "Ga", "Ti", "O", "Pt", "Pt", "Ti", "Pt", "Pt", "Pt", "Pt", "Pt", "Pt", "Pt", "Pt", "Pt", "Pt", "Ti", "Ti", "Pt", "Pt", "Pt", "Pt", "Ti", "Ti", "Pt", "Pt", "Pt", "Pt", "Pt", "Pt", "Ti", "Ti", "Pt", "Pt"], "cartesian_positions_angstrom": [[-3.511, 2.296, -17.631], [-3.693, 5.214, -17.536], [-1.335, 0.772, -17.352], [-5.9, 3.689, -17.36], [-1.328, 3.878, -17.505], [-5.87, 1.005, -17.496], [-8.04, 5.21, -17.494], [-8.239, 2.313, -17.386], [-4.323, 3.546, -15.375], [-2.114, 5.149, -15.293], [-8.866, 0.795, -15.274], [-1.996, 2.241, -15.31], [-6.509, 5.278, -15.275], [-6.785, 2.547, -15.151], [-9.004, 4.017, -14.174], [-0.101, 5.653, -13.313], [-5.645, 0.063, -13.311], [-4.621, 1.685, -13.256], [-1.393, 1.298, -13.028], [-4.322, 4.594, -12.985], [-3.113, 0.196, -12.99], [-0.128, 2.868, -12.827], [-5.847, 2.977, -12.843], [-3.179, 2.932, -12.745], [-1.518, 1.468, -11.108], [-4.539, 4.353, -11.017], [-4.586, 1.642, -11.036], [-7.613, 1.668, -10.934], [-7.584, 4.268, -10.924], [-9.044, 2.999, -10.837], [-6.175, 2.946, -10.85], [-1.509, 4.134, -10.842], [-2.983, 2.902, -10.795], [-7.602, 0.07, -10.042], [-1.512, 5.75, -9.99], [-4.57, 0.107, -9.97], [0.001, 0.059, -8.984], [-3.039, 0.073, -8.988], [-6.085, 0.08, -8.981], [-6.049, 2.929, -8.916], [-0.007, 2.87, -8.895], [-3.051, 2.862, -8.902], [-7.587, 2.922, -7.875], [-1.514, 2.92, -7.849], [-4.562, 2.932, -7.831], [-9.108, 5.74, -7.044], [-6.086, 5.743, -7.034], [-3.036, 5.752, -7.026], [-1.526, 4.538, -7.001], [-7.593, 4.526, -6.987], [-4.552, 4.546, -6.983], [-7.588, 1.344, -6.883], [-1.525, 1.339, -6.877], [-4.557, 1.343, -6.878], [-3.038, 0.154, -5.049], [0.001, 0.151, -5.06], [-6.076, 0.152, -5.054], [-3.038, 2.77, -4.931], [0.0, 2.77, -4.931], [-6.076, 2.77, -4.931], [-1.519, 1.561, -4.864], [-7.596, 1.561, -4.864], [-4.557, 1.561, -4.864], [-3.038, 4.38, -4.054], [0.0, 4.38, -4.054], [-6.076, 4.38, -4.054], [-1.519, 4.423, -3.02], [-7.596, 4.423, -3.02], [-4.557, 4.423, -3.02], [-1.519, 1.426, -2.931], [-7.596, 1.426, -2.931], [-4.557, 1.426, -2.931], [0.0, 1.469, -1.897], [-6.076, 1.469, -1.897], [-3.038, 1.469, -1.897], [-1.519, 4.288, -1.087], [-7.596, 4.288, -1.087], [-4.557, 4.288, -1.087], [0.0, 3.079, -1.02], [-6.076, 3.079, -1.02], [-3.038, 3.079, -1.02], [0.0, 5.69, -0.913], [-6.076, 5.69, -0.913], [-3.038, 5.69, -0.913], [-1.519, 4.504, 0.913], [-7.596, 4.504, 0.913], [-4.557, 4.504, 0.913], [-1.519, 1.308, 1.02], [-7.596, 1.308, 1.02], [-4.557, 1.308, 1.02], [0.0, 0.099, 1.087], [-6.076, 0.099, 1.087], [-3.038, 0.099, 1.087], [-1.519, 2.918, 1.897], [-7.596, 2.918, 1.897], [-4.557, 2.918, 1.897], [0.0, 2.961, 2.931], [-6.076, 2.961, 2.931], [-3.038, 2.961, 2.931], [0.0, 5.772, 3.02], [-6.076, 5.772, 3.02], [-3.038, 5.772, 3.02], [-7.596, 0.006, 4.054], [-4.557, 0.006, 4.054], [-1.519, 0.006, 4.054], [0.0, 2.826, 4.864], [-6.076, 2.826, 4.864], [-3.038, 2.826, 4.864], [-7.596, 1.616, 4.931], [-4.557, 1.616, 4.931], [-1.519, 1.616, 4.931], [-7.605, 4.233, 5.077], [-4.55, 4.234, 5.082], [-1.514, 4.233, 5.063], [-6.108, 3.039, 6.912], [-2.973, 3.054, 6.919], [-0.031, 3.061, 6.934], [-0.017, 5.674, 7.012], [-2.996, 5.645, 7.033], [-6.106, 5.611, 7.052], [-4.545, 4.448, 7.017], [-7.638, 4.438, 7.043], [-1.498, 4.455, 7.032], [-2.986, 1.466, 7.87], [-6.091, 1.439, 7.857], [-9.122, 1.47, 7.908], [-4.53, 1.461, 8.848], [-7.608, 1.52, 8.914], [-4.524, 4.268, 8.913], [-1.504, 1.45, 8.999], [-7.759, 4.392, 9.091], [-1.431, 4.481, 9.267], [-6.084, 4.367, 9.854], [-3.075, 4.294, 10.034], [-6.076, 0.263, 10.433], [-9.074, 4.372, 10.408], [-3.103, 2.598, 10.718], [-8.969, 2.625, 10.829], [-6.024, 2.818, 10.839], [-4.61, 1.433, 10.855], [-1.484, 1.585, 10.958], [-7.424, 1.484, 10.988], [-3.591, 5.629, 11.194], [-8.33, 5.536, 12.587], [-1.414, 4.042, 13.172], [-3.682, 5.349, 13.161], [-1.452, 1.065, 13.288], [-3.717, 2.629, 13.314], [-6.025, 1.12, 13.283], [-6.107, 4.121, 13.361], [-8.788, 4.029, 15.369], [-8.876, 1.057, 15.463], [-4.283, 1.073, 15.484], [-4.372, 4.012, 15.55], [-2.025, 5.403, 15.514], [-6.589, 2.476, 15.558], [-2.018, 2.648, 15.384], [-6.622, 5.519, 15.414], [-5.046, 5.523, 17.755], [-0.487, 2.614, 17.668], [-7.37, 1.111, 17.8], [-2.817, 3.991, 17.766], [-5.051, 2.425, 17.743], [-0.455, 5.339, 17.631], [-7.27, 3.99, 17.721], [-2.726, 1.103, 17.726], [-3.469, 2.465, 20.013], [-8.031, 5.366, 19.936], [-5.669, 4.015, 19.965], [-1.14, 1.089, 19.901], [-3.471, 5.571, 20.107], [-8.031, 2.666, 20.046], [-5.804, 1.098, 20.056], [-1.257, 4.014, 19.96]]}, "structure_relaxed_in_r2scan": {"lattice_angstrom": [[0.0, 5.808, 0.0], [-9.115, 0.0, 0.0], [4.065, -1.303, 39.599]], "species": ["Pt", "Pt", "Ti", "Ti", "Pt", "Pt", "Pt", "Pt", "Pt", "Pt", "Pt", "Pt", "Pt", "Pt", "Ti", "O", "O", "Ti", "Ga", "Ti", "O", "O", "O", "O", "O", "O", "O", "O", "O", "Ga", "Ga", "O", "Ga", "Ga", "Ga", "Ga", "O", "O", "O", "O", "O", "O", "Ga", "Ga", "Ga", "Ga", "Ga", "Ga", "O", "O", "O", "O", "O", "O", "O", "O", "O", "O", "O", "O", "Ga", "Ga", "Ga", "Ga", "Ga", "Ga", "O", "O", "O", "O", "O", "O", "Ga", "Ga", "Ga", "Ga", "Ga", "Ga", "O", "O", "O", "O", "O", "O", "O", "O", "O", "O", "O", "O", "Ga", "Ga", "Ga", "Ga", "Ga", "Ga", "O", "O", "O", "O", "O", "O", "Ga", "Ga", "Ga", "Ga", "Ga", "Ga", "O", "O", "O", "O", "O", "O", "O", "O", "O", "O", "O", "O", "Ga", "Ga", "Ga", "Ga", "Ga", "Ga", "O", "O", "O", "O", "O", "O", "Ga", "Ga", "O", "Ti", "O", "O", "O", "Ti", "Ga", "Ti", "O", "Pt", "Pt", "Ti", "Pt", "Pt", "Pt", "Pt", "Pt", "Pt", "Pt", "Pt", "Pt", "Pt", "Ti", "Ti", "Pt", "Pt", "Pt", "Pt", "Ti", "Ti", "Pt", "Pt", "Pt", "Pt", "Pt", "Pt", "Ti", "Ti", "Pt", "Pt"], "cartesian_positions_angstrom": [[-3.639, 2.321, -17.562], [-3.686, 5.249, -17.524], [-1.398, 0.894, -17.368], [-5.957, 3.812, -17.331], [-1.384, 3.827, -17.504], [-5.933, 0.951, -17.482], [-8.157, 5.22, -17.461], [-8.245, 2.335, -17.423], [-4.322, 3.658, -15.322], [-2.117, 5.26, -15.326], [-8.899, 0.888, -15.299], [-2.045, 2.304, -15.281], [-6.59, 5.331, -15.248], [-6.75, 2.547, -15.197], [-9.037, 3.981, -14.251], [-0.25, 5.639, -13.447], [-5.663, 0.091, -13.337], [-4.605, 1.713, -13.337], [-1.479, 1.349, -13.025], [-4.37, 4.606, -12.979], [-3.152, 0.216, -12.989], [-0.116, 2.899, -12.844], [-5.828, 2.975, -12.811], [-3.182, 2.93, -12.701], [-1.503, 1.486, -11.083], [-4.547, 4.347, -10.978], [-4.585, 1.651, -10.974], [-7.618, 1.665, -10.907], [-7.582, 4.256, -10.89], [-9.05, 2.995, -10.863], [-6.166, 2.925, -10.857], [-1.512, 4.134, -10.81], [-3.004, 2.915, -10.782], [-7.602, 0.063, -10.029], [-1.51, 5.76, -9.993], [-4.571, 0.105, -9.959], [-0.002, 0.053, -8.959], [-3.034, 0.064, -8.964], [-6.088, 0.072, -8.95], [-6.056, 2.937, -8.893], [-0.006, 2.882, -8.882], [-3.049, 2.88, -8.874], [-7.592, 2.93, -7.876], [-1.51, 2.932, -7.85], [-4.567, 2.939, -7.831], [-9.11, 5.743, -7.04], [-6.088, 5.743, -7.03], [-3.036, 5.753, -7.026], [-1.525, 4.539, -6.96], [-7.598, 4.527, -6.953], [-4.554, 4.546, -6.949], [-7.592, 1.346, -6.861], [-1.525, 1.344, -6.856], [-4.558, 1.346, -6.856], [-3.038, 0.164, -5.02], [-0.0, 0.161, -5.028], [-6.077, 0.162, -5.024], [-3.038, 2.77, -4.931], [0.0, 2.77, -4.931], [-6.076, 2.77, -4.931], [-1.519, 1.561, -4.864], [-7.596, 1.561, -4.864], [-4.557, 1.561, -4.864], [-3.038, 4.38, -4.054], [0.0, 4.38, -4.054], [-6.076, 4.38, -4.054], [-1.519, 4.423, -3.02], [-7.596, 4.423, -3.02], [-4.557, 4.423, -3.02], [-1.519, 1.426, -2.931], [-7.596, 1.426, -2.931], [-4.557, 1.426, -2.931], [0.0, 1.469, -1.897], [-6.076, 1.469, -1.897], [-3.038, 1.469, -1.897], [-1.519, 4.288, -1.087], [-7.596, 4.288, -1.087], [-4.557, 4.288, -1.087], [0.0, 3.079, -1.02], [-6.076, 3.079, -1.02], [-3.038, 3.079, -1.02], [0.0, 5.69, -0.913], [-6.076, 5.69, -0.913], [-3.038, 5.69, -0.913], [-1.519, 4.504, 0.913], [-7.596, 4.504, 0.913], [-4.557, 4.504, 0.913], [-1.519, 1.308, 1.02], [-7.596, 1.308, 1.02], [-4.557, 1.308, 1.02], [0.0, 0.099, 1.087], [-6.076, 0.099, 1.087], [-3.038, 0.099, 1.087], [-1.519, 2.918, 1.897], [-7.596, 2.918, 1.897], [-4.557, 2.918, 1.897], [0.0, 2.961, 2.931], [-6.076, 2.961, 2.931], [-3.038, 2.961, 2.931], [0.0, 5.772, 3.02], [-6.076, 5.772, 3.02], [-3.038, 5.772, 3.02], [-7.596, 0.006, 4.054], [-4.557, 0.006, 4.054], [-1.519, 0.006, 4.054], [0.0, 2.826, 4.864], [-6.076, 2.826, 4.864], [-3.038, 2.826, 4.864], [-7.596, 1.616, 4.931], [-4.557, 1.616, 4.931], [-1.519, 1.616, 4.931], [-7.601, 4.224, 5.039], [-4.552, 4.225, 5.044], [-1.518, 4.227, 5.03], [-6.102, 3.033, 6.88], [-2.978, 3.059, 6.878], [-0.031, 3.063, 6.885], [-0.018, 5.676, 6.958], [-2.995, 5.659, 6.975], [-6.102, 5.626, 6.98], [-4.546, 4.461, 6.994], [-7.631, 4.443, 7.029], [-1.5, 4.46, 7.041], [-2.988, 1.468, 7.858], [-6.088, 1.425, 7.875], [-9.12, 1.469, 7.877], [-4.516, 1.465, 8.828], [-7.62, 1.521, 8.877], [-4.521, 4.284, 8.864], [-1.499, 1.459, 8.962], [-7.758, 4.389, 9.021], [-1.449, 4.468, 9.198], [-6.086, 4.345, 9.803], [-3.084, 4.304, 10.001], [-6.086, 0.262, 10.318], [-9.068, 4.354, 10.366], [-3.133, 2.616, 10.699], [-8.925, 2.629, 10.778], [-6.03, 2.819, 10.794], [-4.638, 1.413, 10.866], [-1.476, 1.668, 10.936], [-7.421, 1.412, 11.016], [-3.647, 5.591, 11.19], [-8.351, 5.481, 12.538], [-1.461, 3.978, 13.144], [-3.654, 5.355, 13.141], [-1.46, 1.009, 13.208], [-3.741, 2.512, 13.208], [-6.066, 1.114, 13.195], [-6.089, 4.081, 13.237], [-8.854, 3.98, 15.346], [-8.853, 1.005, 15.366], [-4.346, 1.03, 15.404], [-4.33, 3.942, 15.445], [-2.049, 5.396, 15.44], [-6.611, 2.49, 15.447], [-2.013, 2.51, 15.295], [-6.631, 5.38, 15.291], [-5.042, 5.421, 17.636], [-0.485, 2.504, 17.589], [-7.312, 1.081, 17.676], [-2.764, 3.964, 17.687], [-5.04, 2.492, 17.637], [-0.446, 5.406, 17.544], [-7.307, 3.947, 17.647], [-2.766, 1.047, 17.664], [-3.437, 2.472, 19.915], [-7.999, 5.387, 19.843], [-5.684, 3.964, 19.872], [-1.155, 1.042, 19.835], [-3.427, 5.405, 19.996], [-8.0, 2.5, 19.963], [-5.713, 1.03, 19.908], [-1.156, 3.944, 19.861]]}}, {"contact_face": "(100)", "contact_strains_percent": [-2.0, -6.3], "area_angstrom2": 70.6, "formula": "Ga72O114Pt50Ti22", "electron_barrier_eV": 0.8, "hole_barrier_eV": 3.39, "interface_energy_J_per_m2": -0.74, "rough_electron_barriers_at_the_semiconductors_upper_and_lower_faces_from_the_field_in_its_middle_eV": [0.87, 0.73], "k_mesh": [4, 4, 1], "largest_force_eV_per_angstrom": 0.096, "relaxation_settled": true, "thickest_mixed_layer_angstrom": 3.0, "contact_atoms": 72, "contact_atoms_over_3.6_angstrom_from_the_semiconductors": 36, "structure_from_the_learned_potential": {"lattice_angstrom": [[6.077, 5.808, 0.0], [-6.077, 5.808, 0.0], [-1.752, 0.456, 44.035]], "species": ["Pt", "Pt", "Pt", "Pt", "Pt", "Pt", "Pt", "Pt", "Pt", "Pt", "Ti", "Ga", "Pt", "Pt", "Pt", "Ti", "Pt", "Pt", "Ga", "O", "O", "Ga", "Ga", "Ti", "Ti", "O", "Ti", "Ti", "O", "O", "O", "O", "O", "O", "O", "O", "O", "O", "O", "O", "O", "Ga", "Ga", "Ga", "O", "Ga", "Ga", "Ga", "Ga", "Ga", "O", "O", "O", "O", "O", "O", "O", "O", "Ga", "Ga", "Ga", "Ga", "Ga", "Ga", "Ga", "Ga", "O", "O", "O", "O", "O", "O", "O", "O", "O", "O", "O", "O", "O", "O", "O", "O", "Ga", "Ga", "Ga", "Ga", "Ga", "Ga", "Ga", "Ga", "O", "O", "O", "O", "O", "O", "O", "O", "Ga", "Ga", "Ga", "Ga", "Ga", "Ga", "Ga", "Ga", "O", "O", "O", "O", "O", "O", "O", "O", "O", "O", "O", "O", "O", "O", "O", "O", "Ga", "Ga", "Ga", "Ga", "Ga", "Ga", "Ga", "Ga", "O", "O", "O", "O", "O", "O", "O", "O", "Ga", "Ga", "Ga", "Ga", "Ga", "Ga", "Ga", "Ga", "O", "O", "O", "O", "O", "O", "O", "O", "O", "O", "O", "O", "O", "O", "O", "O", "Ga", "Ga", "Ga", "Ga", "Ga", "Ga", "Ga", "Ga", "O", "O", "O", "O", "O", "O", "O", "O", "Ga", "Ga", "Ga", "Ga", "Ga", "Ga", "Ga", "Ga", "O", "O", "O", "O", "O", "O", "O", "O", "O", "O", "O", "O", "O", "O", "Ti", "Ti", "Ti", "O", "Ti", "Ga", "O", "Ga", "Pt", "O", "Ti", "Pt", "Pt", "Pt", "Ti", "Ga", "Ga", "Pt", "Pt", "Pt", "Pt", "Pt", "Pt", "Pt", "Pt", "Pt", "Pt", "Pt", "Pt", "Pt", "Pt", "Pt", "Pt", "Ti", "Ti", "Ti", "Ti", "Ti", "Pt", "Pt", "Pt", "Pt", "Pt", "Pt", "Pt", "Pt", "Pt", "Pt", "Pt", "Pt", "Pt", "Pt", "Pt", "Ti", "Ti", "Ti", "Ti", "Ti"], "cartesian_positions_angstrom": [[-4.523, 4.635, -18.187], [-0.867, 9.286, -18.045], [3.995, 5.807, -17.991], [0.347, 1.162, -17.988], [-3.326, 8.138, -17.991], [2.748, 8.116, -17.987], [-0.838, 3.506, -17.928], [-2.077, 5.808, -17.953], [1.578, 4.666, -17.75], [0.334, 6.959, -17.645], [-1.625, 7.561, -16.061], [-2.594, 3.951, -15.931], [-3.976, 5.972, -15.956], [-1.514, 1.767, -15.884], [0.954, 9.011, -15.9], [2.094, 6.343, -15.822], [3.709, 4.217, -15.769], [1.352, 2.781, -15.549], [5.831, 5.513, -15.328], [-1.463, 7.042, -14.309], [1.06, 5.914, -14.218], [0.291, 7.65, -14.03], [-3.372, 7.28, -13.874], [1.57, 4.333, -13.229], [-1.33, 1.867, -13.278], [5.714, 5.866, -13.274], [-4.264, 4.279, -13.069], [4.443, 4.482, -13.046], [-0.028, 3.056, -12.957], [-2.974, 2.967, -12.926], [3.107, 5.593, -12.808], [2.995, 3.006, -12.74], [0.062, 8.961, -12.742], [-3.48, 5.814, -12.77], [1.3, 4.415, -11.216], [-1.492, 1.575, -11.12], [-1.509, 10.014, -11.003], [1.53, 10.07, -11.015], [1.558, 7.477, -10.95], [-1.455, 7.359, -10.93], [1.468, 1.725, -10.867], [-2.969, 8.492, -10.796], [-3.012, 2.886, -10.777], [-0.01, 2.987, -10.783], [-1.55, 4.143, -10.826], [0.022, 8.628, -10.789], [1.52, 5.876, -10.06], [-4.567, 5.876, -10.043], [4.552, 5.822, -10.05], [-1.512, 5.764, -9.982], [3.037, 5.83, -9.039], [-0.016, 0.036, -9.024], [0.033, 5.84, -8.988], [-3.06, 5.884, -9.001], [3.044, 2.966, -8.92], [0.005, 8.743, -8.889], [3.037, 8.672, -8.867], [0.002, 2.91, -8.87], [-1.517, 8.746, -7.842], [1.53, 2.932, -7.843], [1.517, 8.737, -7.826], [-1.517, 2.937, -7.824], [3.038, 5.75, -7.044], [-0.003, 11.559, -7.044], [0.009, 5.746, -7.038], [-3.046, 5.758, -7.04], [-1.524, 4.558, -6.996], [4.555, 4.549, -6.991], [-4.56, 4.548, -6.989], [1.532, 4.538, -6.976], [-1.522, 7.158, -6.898], [4.558, 7.145, -6.892], [-4.556, 7.151, -6.896], [1.521, 7.143, -6.886], [-3.038, 5.964, -5.062], [0.003, 0.155, -5.064], [-0.003, 5.962, -5.064], [3.041, 5.963, -5.061], [-3.038, 8.578, -4.931], [0.0, 2.77, -4.931], [0.0, 8.578, -4.931], [3.038, 8.578, -4.931], [-1.519, 7.369, -4.864], [1.519, 1.561, -4.864], [1.519, 7.369, -4.864], [-1.519, 1.561, -4.864], [-3.038, 4.38, -4.054], [0.0, 10.188, -4.054], [0.0, 4.38, -4.054], [3.038, 4.38, -4.054], [-1.519, 4.423, -3.02], [-4.557, 4.423, -3.02], [1.519, 4.423, -3.02], [4.557, 4.423, -3.02], [-1.519, 7.234, -2.931], [-4.557, 7.234, -2.931], [1.519, 7.234, -2.931], [4.557, 7.234, -2.931], [0.0, 7.276, -1.897], [-3.038, 7.276, -1.897], [3.038, 7.276, -1.897], [0.0, 1.469, -1.897], [-1.519, 4.288, -1.087], [1.519, 10.096, -1.087], [1.519, 4.288, -1.087], [-1.519, 10.096, -1.087], [0.0, 3.079, -1.02], [-3.038, 3.079, -1.02], [3.038, 3.079, -1.02], [0.0, 8.886, -1.02], [0.0, 5.69, -0.913], [-3.038, 5.69, -0.913], [3.038, 5.69, -0.913], [0.0, 11.498, -0.913], [-1.519, 4.504, 0.913], [-4.557, 4.504, 0.913], [1.519, 4.504, 0.913], [4.557, 4.504, 0.913], [-1.519, 7.116, 1.02], [-4.557, 7.116, 1.02], [1.519, 7.116, 1.02], [4.557, 7.116, 1.02], [0.0, 5.907, 1.087], [-3.038, 5.907, 1.087], [3.038, 5.907, 1.087], [0.0, 0.099, 1.087], [-1.519, 2.918, 1.897], [1.519, 8.726, 1.897], [1.519, 2.918, 1.897], [-1.519, 8.726, 1.897], [0.0, 2.961, 2.931], [-3.038, 2.961, 2.931], [3.038, 2.961, 2.931], [0.0, 8.769, 2.931], [0.0, 5.772, 3.02], [-3.038, 5.772, 3.02], [3.038, 5.772, 3.02], [0.0, 11.58, 3.02], [1.519, 5.814, 4.054], [-1.519, 5.814, 4.054], [4.557, 5.814, 4.054], [-4.557, 5.814, 4.054], [0.0, 2.826, 4.864], [3.038, 8.634, 4.864], [-3.038, 8.634, 4.864], [0.0, 8.634, 4.864], [1.519, 1.616, 4.931], [-1.519, 1.616, 4.931], [-1.519, 7.424, 4.931], [1.519, 7.424, 4.931], [1.52, 4.232, 5.057], [-1.52, 4.23, 5.056], [-1.516, 10.04, 5.058], [1.516, 10.038, 5.058], [-0.0, 3.052, 6.892], [3.046, 3.046, 6.886], [-3.043, 3.048, 6.896], [-0.003, 8.851, 6.908], [-3.039, 5.658, 6.968], [0.0, 11.46, 6.981], [-0.006, 5.665, 6.976], [3.041, 5.661, 6.977], [-1.521, 4.456, 7.027], [1.52, 4.462, 7.024], [4.555, 4.451, 7.035], [-4.556, 4.449, 7.032], [-3.041, 7.266, 7.832], [-0.002, 1.457, 7.836], [-0.0, 7.263, 7.867], [3.02, 7.266, 7.854], [-1.521, 1.479, 8.881], [-4.555, 7.271, 8.89], [-1.534, 7.234, 8.919], [1.508, 7.25, 8.926], [-1.516, 4.392, 8.997], [1.534, 4.357, 8.966], [-1.524, 10.157, 9.002], [1.536, 10.176, 8.994], [0.018, 4.288, 9.965], [3.032, 4.482, 10.03], [0.007, 10.13, 9.988], [-3.028, 4.393, 10.028], [-1.634, 7.5, 10.8], [1.504, 1.602, 10.801], [-1.594, 1.569, 10.799], [1.565, 7.32, 10.883], [-0.016, 8.485, 10.86], [-0.037, 2.717, 10.897], [3.07, 6.057, 10.968], [-3.099, 8.669, 10.941], [3.008, 8.626, 10.974], [-3.019, 6.0, 11.015], [0.07, 0.097, 11.006], [0.246, 5.654, 11.219], [1.14, 7.315, 12.87], [-4.486, 7.084, 12.795], [-1.763, 4.508, 12.813], [-1.449, 7.085, 12.812], [-1.33, 1.477, 12.866], [-0.956, 10.076, 12.902], [6.033, 5.824, 12.997], [-0.106, 5.593, 13.101], [-3.112, 5.971, 13.14], [-4.504, 4.672, 13.583], [-1.41, 3.034, 13.847], [-0.298, 8.451, 13.639], [0.232, 3.833, 14.154], [2.319, 6.706, 14.273], [3.299, 4.44, 14.501], [0.107, 0.413, 14.924], [-4.785, 4.832, 15.485], [0.221, 6.673, 15.697], [-2.805, 2.515, 15.82], [-2.376, 5.584, 15.82], [1.205, 4.378, 15.72], [4.544, 6.026, 15.966], [-3.124, 7.937, 15.884], [-0.76, 9.138, 15.979], [1.059, 2.732, 17.638], [2.239, 6.264, 17.861], [-0.202, 5.048, 17.935], [-3.872, 6.228, 17.998], [1.052, 8.597, 17.938], [-0.199, 10.907, 17.994], [-2.612, 3.958, 18.062], [-1.378, 1.658, 18.02], [-1.416, 7.372, 18.022], [3.453, 3.921, 17.975], [2.824, 8.001, 20.02], [1.621, 4.504, 19.939], [0.429, 1.061, 19.98], [-0.791, 9.141, 20.027], [-2.015, 5.688, 20.067], [0.437, 6.823, 19.842], [-0.789, 3.388, 19.903], [4.033, 5.692, 19.86], [-3.238, 8.012, 19.88], [-4.445, 4.505, 19.916], [2.232, 6.254, 22.005], [1.03, 2.792, 21.98], [-0.196, 10.907, 22.009], [-1.423, 7.414, 22.042], [-2.614, 3.951, 22.065], [1.02, 8.577, 22.035], [-0.191, 5.107, 22.04], [-1.412, 1.62, 21.988], [3.455, 3.939, 21.991], [-3.846, 6.262, 22.032], [2.839, 8.006, 24.041], [1.608, 4.515, 24.023], [0.422, 1.076, 23.98], [-0.823, 9.097, 24.015], [-1.973, 5.731, 24.139], [0.432, 6.804, 24.141], [-0.849, 3.362, 24.078], [4.068, 5.694, 24.054], [-3.258, 8.014, 24.103], [-4.44, 4.511, 24.043]]}, "structure_relaxed_in_r2scan": {"lattice_angstrom": [[6.077, 5.808, 0.0], [-6.077, 5.808, 0.0], [-1.801, 0.349, 44.054]], "species": ["Pt", "Pt", "Pt", "Pt", "Pt", "Pt", "Pt", "Pt", "Pt", "Pt", "Ti", "Ga", "Pt", "Pt", "Pt", "Ti", "Pt", "Pt", "Ga", "O", "O", "Ga", "Ga", "Ti", "Ti", "O", "Ti", "Ti", "O", "O", "O", "O", "O", "O", "O", "O", "O", "O", "O", "O", "O", "Ga", "Ga", "Ga", "O", "Ga", "Ga", "Ga", "Ga", "Ga", "O", "O", "O", "O", "O", "O", "O", "O", "Ga", "Ga", "Ga", "Ga", "Ga", "Ga", "Ga", "Ga", "O", "O", "O", "O", "O", "O", "O", "O", "O", "O", "O", "O", "O", "O", "O", "O", "Ga", "Ga", "Ga", "Ga", "Ga", "Ga", "Ga", "Ga", "O", "O", "O", "O", "O", "O", "O", "O", "Ga", "Ga", "Ga", "Ga", "Ga", "Ga", "Ga", "Ga", "O", "O", "O", "O", "O", "O", "O", "O", "O", "O", "O", "O", "O", "O", "O", "O", "Ga", "Ga", "Ga", "Ga", "Ga", "Ga", "Ga", "Ga", "O", "O", "O", "O", "O", "O", "O", "O", "Ga", "Ga", "Ga", "Ga", "Ga", "Ga", "Ga", "Ga", "O", "O", "O", "O", "O", "O", "O", "O", "O", "O", "O", "O", "O", "O", "O", "O", "Ga", "Ga", "Ga", "Ga", "Ga", "Ga", "Ga", "Ga", "O", "O", "O", "O", "O", "O", "O", "O", "Ga", "Ga", "Ga", "Ga", "Ga", "Ga", "Ga", "Ga", "O", "O", "O", "O", "O", "O", "O", "O", "O", "O", "O", "O", "O", "O", "Ti", "Ti", "Ti", "O", "Ti", "Ga", "O", "Ga", "Pt", "O", "Ti", "Pt", "Pt", "Pt", "Ti", "Ga", "Ga", "Pt", "Pt", "Pt", "Pt", "Pt", "Pt", "Pt", "Pt", "Pt", "Pt", "Pt", "Pt", "Pt", "Pt", "Pt", "Pt", "Ti", "Ti", "Ti", "Ti", "Ti", "Pt", "Pt", "Pt", "Pt", "Pt", "Pt", "Pt", "Pt", "Pt", "Pt", "Pt", "Pt", "Pt", "Pt", "Pt", "Ti", "Ti", "Ti", "Ti", "Ti"], "cartesian_positions_angstrom": [[-4.508, 4.738, -18.179], [-0.86, 9.396, -18.012], [3.988, 5.92, -17.93], [0.344, 1.253, -18.046], [-3.306, 8.253, -17.98], [2.771, 8.226, -17.961], [-0.834, 3.596, -18.0], [-2.048, 5.917, -17.953], [1.565, 4.772, -17.741], [0.358, 7.086, -17.641], [-1.608, 7.634, -16.107], [-2.543, 4.121, -15.99], [-4.003, 6.17, -16.021], [-1.412, 1.924, -15.865], [1.058, 9.155, -15.858], [2.127, 6.45, -15.851], [3.665, 4.274, -15.711], [1.25, 2.919, -15.522], [5.798, 5.544, -15.414], [-1.431, 7.099, -14.345], [1.094, 5.979, -14.254], [0.315, 7.719, -14.062], [-3.33, 7.299, -13.895], [1.57, 4.334, -13.367], [-1.278, 1.906, -13.346], [5.646, 5.93, -13.291], [-4.238, 4.214, -13.026], [4.41, 4.522, -13.056], [0.011, 3.1, -12.881], [-2.943, 2.935, -12.876], [3.056, 5.575, -12.755], [3.002, 2.992, -12.761], [0.053, 8.982, -12.721], [-3.479, 5.77, -12.878], [1.421, 4.319, -11.104], [-1.483, 1.584, -11.062], [-1.52, 10.02, -10.977], [1.537, 10.056, -10.995], [1.54, 7.47, -10.888], [-1.506, 7.389, -10.88], [1.471, 1.682, -10.849], [-3.036, 8.583, -10.81], [-2.99, 2.851, -10.76], [0.006, 2.979, -10.797], [-1.541, 4.15, -10.788], [-0.01, 8.619, -10.786], [1.526, 5.842, -10.044], [-4.562, 5.86, -10.02], [4.557, 5.826, -10.034], [-1.523, 5.783, -9.975], [3.046, 5.839, -9.0], [-0.013, 0.014, -8.99], [0.026, 5.843, -8.968], [-3.063, 5.853, -8.961], [3.032, 2.951, -8.891], [-0.002, 8.744, -8.868], [3.036, 8.68, -8.84], [0.001, 2.9, -8.853], [-1.528, 8.745, -7.844], [1.522, 2.931, -7.836], [1.511, 8.738, -7.824], [-1.514, 2.942, -7.822], [3.038, 5.746, -7.041], [-0.006, 11.55, -7.037], [0.008, 5.745, -7.036], [-3.047, 5.747, -7.029], [-1.521, 4.551, -6.951], [4.552, 4.538, -6.953], [-4.565, 4.537, -6.944], [1.528, 4.535, -6.948], [-1.524, 7.153, -6.876], [4.558, 7.145, -6.871], [-4.56, 7.145, -6.87], [1.52, 7.144, -6.865], [-3.038, 5.97, -5.034], [0.001, 0.161, -5.034], [-0.004, 5.969, -5.036], [3.039, 5.97, -5.034], [-3.038, 8.578, -4.931], [0.0, 2.77, -4.931], [0.0, 8.578, -4.931], [3.038, 8.578, -4.931], [-1.519, 7.369, -4.864], [1.519, 1.561, -4.864], [1.519, 7.369, -4.864], [-1.519, 1.561, -4.864], [-3.038, 4.38, -4.054], [0.0, 10.188, -4.054], [0.0, 4.38, -4.054], [3.038, 4.38, -4.054], [-1.519, 4.423, -3.02], [-4.557, 4.423, -3.02], [1.519, 4.423, -3.02], [4.557, 4.423, -3.02], [-1.519, 7.234, -2.931], [-4.557, 7.234, -2.931], [1.519, 7.234, -2.931], [4.557, 7.234, -2.931], [0.0, 7.276, -1.897], [-3.038, 7.276, -1.897], [3.038, 7.276, -1.897], [0.0, 1.469, -1.897], [-1.519, 4.288, -1.087], [1.519, 10.096, -1.087], [1.519, 4.288, -1.087], [-1.519, 10.096, -1.087], [0.0, 3.079, -1.02], [-3.038, 3.079, -1.02], [3.038, 3.079, -1.02], [0.0, 8.886, -1.02], [0.0, 5.69, -0.913], [-3.038, 5.69, -0.913], [3.038, 5.69, -0.913], [0.0, 11.498, -0.913], [-1.519, 4.504, 0.913], [-4.557, 4.504, 0.913], [1.519, 4.504, 0.913], [4.557, 4.504, 0.913], [-1.519, 7.116, 1.02], [-4.557, 7.116, 1.02], [1.519, 7.116, 1.02], [4.557, 7.116, 1.02], [0.0, 5.907, 1.087], [-3.038, 5.907, 1.087], [3.038, 5.907, 1.087], [0.0, 0.099, 1.087], [-1.519, 2.918, 1.897], [1.519, 8.726, 1.897], [1.519, 2.918, 1.897], [-1.519, 8.726, 1.897], [0.0, 2.961, 2.931], [-3.038, 2.961, 2.931], [3.038, 2.961, 2.931], [0.0, 8.769, 2.931], [0.0, 5.772, 3.02], [-3.038, 5.772, 3.02], [3.038, 5.772, 3.02], [0.0, 11.58, 3.02], [1.519, 5.814, 4.054], [-1.519, 5.814, 4.054], [4.557, 5.814, 4.054], [-4.557, 5.814, 4.054], [0.0, 2.826, 4.864], [3.038, 8.634, 4.864], [-3.038, 8.634, 4.864], [0.0, 8.634, 4.864], [1.519, 1.616, 4.931], [-1.519, 1.616, 4.931], [-1.519, 7.424, 4.931], [1.519, 7.424, 4.931], [1.522, 4.225, 5.032], [-1.518, 4.224, 5.031], [-1.514, 10.032, 5.032], [1.519, 10.031, 5.034], [0.005, 3.052, 6.869], [3.052, 3.045, 6.865], [-3.036, 3.045, 6.874], [0.003, 8.851, 6.883], [-3.03, 5.658, 6.939], [0.01, 11.463, 6.949], [0.003, 5.667, 6.943], [3.049, 5.663, 6.938], [-1.511, 4.456, 7.026], [1.528, 4.463, 7.022], [4.563, 4.453, 7.032], [-4.547, 4.45, 7.031], [-3.033, 7.261, 7.832], [0.007, 1.452, 7.836], [0.005, 7.259, 7.865], [3.031, 7.258, 7.851], [-1.512, 1.481, 8.863], [-4.548, 7.271, 8.869], [-1.526, 7.236, 8.895], [1.518, 7.243, 8.897], [-1.497, 4.385, 8.973], [1.542, 4.359, 8.945], [-1.518, 10.167, 8.972], [1.543, 10.166, 8.968], [0.032, 4.289, 9.966], [3.041, 4.466, 10.021], [0.011, 10.125, 9.978], [-3.015, 4.387, 10.01], [-1.628, 7.468, 10.811], [1.52, 1.574, 10.807], [-1.573, 1.55, 10.805], [1.569, 7.315, 10.878], [-0.013, 8.462, 10.788], [-0.019, 2.71, 10.871], [3.078, 6.052, 10.93], [-3.089, 8.652, 10.904], [3.019, 8.615, 10.939], [-3.003, 5.991, 10.97], [0.076, 0.098, 10.964], [0.258, 5.668, 11.2], [1.137, 7.353, 12.843], [-4.465, 7.051, 12.762], [-1.74, 4.511, 12.788], [-1.453, 7.082, 12.788], [-1.309, 1.461, 12.833], [-0.901, 10.074, 12.848], [6.081, 5.815, 13.004], [-0.087, 5.596, 13.103], [-3.097, 5.894, 13.186], [-4.486, 4.686, 13.64], [-1.384, 3.016, 13.826], [-0.332, 8.456, 13.654], [0.246, 3.875, 14.154], [2.336, 6.743, 14.209], [3.26, 4.449, 14.432], [0.047, 0.382, 14.91], [-4.822, 4.862, 15.573], [0.25, 6.729, 15.665], [-2.772, 2.538, 15.754], [-2.318, 5.627, 15.767], [1.208, 4.422, 15.72], [4.46, 6.026, 15.962], [-3.166, 7.941, 15.946], [-0.87, 9.152, 15.957], [0.991, 2.761, 17.674], [2.19, 6.259, 17.823], [-0.246, 5.062, 17.904], [-3.928, 6.232, 17.912], [1.008, 8.605, 17.853], [-0.25, 10.904, 17.978], [-2.646, 3.96, 18.002], [-1.426, 1.656, 18.025], [-1.466, 7.381, 18.026], [3.391, 3.929, 17.988], [2.765, 8.011, 19.999], [1.582, 4.517, 19.973], [0.407, 1.056, 19.972], [-0.827, 9.153, 20.019], [-2.083, 5.679, 20.051], [0.392, 6.826, 19.84], [-0.823, 3.397, 19.868], [3.987, 5.703, 19.87], [-3.275, 8.016, 19.901], [-4.489, 4.509, 19.866], [2.188, 6.258, 22.01], [0.993, 2.792, 21.991], [-0.247, 10.908, 22.009], [-1.46, 7.417, 22.011], [-2.646, 3.948, 22.065], [0.983, 8.589, 22.03], [-0.229, 5.114, 22.044], [-1.451, 1.624, 21.979], [3.409, 3.938, 22.004], [-3.886, 6.256, 22.035], [2.774, 7.979, 24.04], [1.557, 4.526, 24.062], [0.388, 1.071, 23.983], [-0.861, 9.093, 24.025], [-2.006, 5.756, 24.126], [0.398, 6.815, 24.164], [-0.894, 3.363, 24.085], [4.04, 5.688, 24.04], [-3.299, 8.028, 24.109], [-4.476, 4.508, 24.046]]}}], "notes_on_the_results": {"known_limit": "This design's search didn't favour stoichiometric faces.", "notes": ["in cells 1, 2 and 3 one or more of the contact's atoms have at least four O neighbours, as in their oxide, which the mixed layer's thickness can miss; the barrier is that of this reacted interface", "in cells 1, 2 and 3 the two interfaces together hold much more O than the semiconductor's formula gives, as the search could add and remove atoms; a real contact with less O to draw on could have another barrier", "the chemical potentials given are in the middle of the range that the two crystals allow; the search could add or remove atoms at those, as if from a reservoir, and the interface energy includes what that gained; had the two crystals been their only source, with pure elements left over, the same cells would give about 2.0 J/m², or less if those elements reacted in turn", "at electron barriers under 0.31 eV the Fermi level is inside r²SCAN's own conduction band, whose electrons may hold the barrier up", "in 2 of its 3 cells the two crystals have mixed, so the interface isn't abrupt: the barrier there is that of the mixed layer found, and not of the contact's own crystal and face, and the interface energy includes the heat of that reaction, as far as this thin cell and short search let it go", "the valence edge is the highest level on the k-mesh, without spin–orbit coupling, so the gap and the hole barrier may be a little over this method's converged values"]}, "run_times": ["structure search with the learned potential PET-MAD, 3 runs (174 to 258 atoms): 655 to 1,136 s each on 16 vCPUs (AMD EPYC, Intel Xeon).", "r²SCAN relaxation, 3 runs (174 to 258 atoms): 752 to 1,079 s each on 16 vCPUs (Intel Xeon).", "r²SCAN single point (248 atoms): 969 s on 60 vCPUs (AMD EPYC).", "r²SCAN single point (174 atoms): 436 s on 16 vCPUs (Intel Xeon).", "r²SCAN single point (258 atoms): 521 s on 60 vCPUs (AMD EPYC)."]}